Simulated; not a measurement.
{"formula": "Hg3In2S6", "space_group": "R3", "property": "band gap", "method": {"name": "HSE06, without phonons or spin–orbit coupling, but for the values that name the coupling", "program": "dft", "known_error": "In our tests on 150 semiconductors to which it gave 1 to 4 eV, HSE06 missed the measured gap by 0.3 eV on average, and was up to about 1 eV too narrow in ionic ones."}, "notes": ["The change that spin–orbit coupling makes to the gap is from HSE06 made self-consistent with it."], "structure": {"cell": {"a": 7.04, "c": 19.76}, "sites": [["Hg", "9b", 0.0015, 0.2987, 0], ["In", "3a", 0, 0, 0.1669], ["In", "3a", 0, 0, 0.4985], ["S", "3a", 0, 0, 0.2916], ["S", "3a", 0, 0, 0.6238], ["S", "3a", 0, 0, 0.9342], ["S", "9b", 0.0013, 0.3271, 0.7939]], "relaxed_in": "r²SCAN+rVV10", "starting_structure": "a calculated one, made by putting other elements into a structure from the Materials Project or the Crystallography Open Database and relaxing it with the learned potential PET-OMat"}, "values": {"band_gap_eV": 1.51, "gap_type": "direct", "valence_top_at": "Γ", "conduction_bottom_at": "Γ", "least_direct_gap_eV": 1.51, "band_gap_with_spin_orbit_eV": 1.49, "least_direct_gap_with_spin_orbit_eV": 1.49}, "ground_state": {"method": "r²SCAN+rVV10", "program": "dft", "energy_above_hull_meV_per_atom": 66, "band_gap_eV": 0.91, "band_gap_with_spin_orbit_eV": 0.88, "magnetic_order": "none"}, "run_times": {"this_property": ["HSE06 single point, 2 runs (11 atoms): 6 s (16 k-points) and 13 s (4×4×4 k-mesh) on 16 vCPUs (AMD EPYC).", "HSE06+SOC single point (11 atoms, 16 k-points): 52 s on 16 vCPUs (AMD EPYC).", "Together these used 19 vCPU-minutes."]}}